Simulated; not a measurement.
{"formula": "C12H28B10Si2", "space_group": "C2/m", "property": "orbital make-up of the electronic states", "method": {"name": "r²SCAN+rVV10, with Löwdin's projections of the states", "program": "our DFT code", "known_error": "In our tests on 61 crystals, our DFT code and VASP agreed within 0.05 eV on a centre and 1 point on a share nine times in ten, but another choice of orbitals often changes a share by 10 to 60% of itself, and typically moves a centre by 0.1 eV, or by 0.3 for an early metal's d and 0.7 for a metal's p."}, "notes": ["Our DFT code projects the states on free atoms' orbitals, made orthogonal by Löwdin's method, and our own script averages over energy, so counts and shares are approximate.", "A shell's centre is the mean energy of the middle 80% of its filled states, over all its element's atoms, and its marks are the means around their 10% and 90% points. Its count includes its share of the bonds, so a formally empty shell has one too.", "Energies are from the valence-band top, and states are counted down to −12 eV, or −17 for Si 3p, B 2p and C 2p. A shell may have gaps between its marks, so its centre is a mean and needn't be a level. Weight in a distant band can pull a mark far out, and the centre too.", "The shares of the highest filled and the lowest empty state are means over any states that are degenerate with them. Those within 0.3 eV can differ, since a flatter band nearby can outweigh that state.", "The rest of the states lies in shells that aren't named, such as most elements' outer s, or in no orbital, as between the atoms.", "The remaining notes are on the crystal's structure and ground state.", "In a crystal of molecules, the gap in r²SCAN+rVV10 was typically 35 to 45% narrower than by G₀W₀ in our tests."], "structure": {"cell": {"a": 21.671, "b": 7.438, "c": 6.706, "beta": 107.86}, "sites": [["Si", "4i", 0.2075, 0, 0.2692], ["B", "4i", 0.457, 0, 0.2432], ["B", "8j", 0.0301, 0.3802, 0.3371], ["B", "8j", 0.0381, 0.3063, 0.5965], ["C", "4i", 0.1784, 0, 0.5034], ["C", "4i", 0.297, 0, 0.3541], ["C", "4i", 0.3557, 0, 0.3991], ["C", "4i", 0.4247, 0, 0.4481], ["C", "8j", 0.1784, 0.205, 0.1081], ["H", "4i", 0.1253, 0, 0.4504], ["H", "4i", 0.4219, 0, 0.0695], ["H", "8j", 0.0565, 0.3007, 0.2341], ["H", "8j", 0.0697, 0.1781, 0.6646], ["H", "8j", 0.1254, 0.2023, 0.0514], ["H", "8j", 0.1927, 0.3287, 0.1983], ["H", "8j", 0.1954, 0.2112, 0.9711], ["H", "8j", 0.1941, 0.1196, 0.6]], "relaxed_in": "r²SCAN+rVV10", "starting_structure": "a measured one from the Crystallography Open Database"}, "values": {"filled_shells": {"Si 3p": {"electrons_per_atom": 1.9, "centre_eV": -3.92, "lower_mark_eV": null, "upper_mark_eV": -0.9}, "B 2p": {"electrons_per_atom": 2.3, "centre_eV": -3.9, "lower_mark_eV": -9.7, "upper_mark_eV": -1.7}, "C 2p": {"electrons_per_atom": 3.4, "centre_eV": -3.24, "lower_mark_eV": -8.6, "upper_mark_eV": -0.4}, "H 1s": {"electrons_per_atom": 0.8, "centre_eV": -4.24, "lower_mark_eV": -10.8, "upper_mark_eV": -1.8}}, "shares_within_0.3_eV_of_the_valence_band_top_percent": {"C 2p": 84, "B 2p": 8, "Si 3p": 3, "H 1s": 3, "the rest": 2}, "shares_within_0.3_eV_of_the_conduction_band_bottom_percent": {"C 2p": 50, "B 2p": 39, "Si 3p": 2, "H 1s": 2, "the rest": 7}, "shares_of_the_highest_filled_state_percent": {"C 2p": 85, "B 2p": 7, "Si 3p": 4, "H 1s": 3, "the rest": 2}, "shares_of_the_lowest_empty_state_percent": {"C 2p": 47, "B 2p": 41, "Si 3p": 2, "H 1s": 2, "the rest": 8}}, "ground_state": {"method": "r²SCAN+rVV10", "program": "our DFT code", "energy_above_hull_meV_per_atom": 144, "magnetic_order": "none"}, "notes_on_the_results": {"notes": ["Part of Si 3p lies far down, among the s bands, which pull its lower mark down to −11.1 eV, so that isn't given as a value."]}, "run_times": {"this_property": ["Our DFT code, r²SCAN+rVV10 single point with density of states (52 atoms, 4×4×4 k-mesh, 576-point k-mesh for the density of states): 62 s on 16 vCPUs (AMD EPYC)."]}}